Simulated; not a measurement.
{"material": "Ca₀.₅Pb₀.₅SnO₃/Ba₀.₅Sr₀.₅TiO₃ on Ba₀.₅Sr₀.₅TiO₃(001)", "family": "junctions of perovskite oxides", "design": {"substrate": "Ba0.5Sr0.5TiO3", "face": "001", "first": "Ca0.5Pb0.5SnO3", "second": "Ba0.5Sr0.5TiO3"}, "junction": "Ca₀.₅Pb₀.₅SnO₃/Ba₀.₅Sr₀.₅TiO₃ on Ba₀.₅Sr₀.₅TiO₃(001)", "structure": "perovskite", "substrate": "Ba₀.₅Sr₀.₅TiO₃", "face": "(001)", "method": {"program": "dft", "version": "0.2.0 for most permittivities and relaxations of superlattices", "settings": "PAW at 520 eV. Each layer is relaxed in r²SCAN as a strained bulk crystal. Its band edges are those of a dielectric-dependent hybrid, which is PBE0 with its share of exact exchange set once to the inverse of the layer's electronic permittivity in r²SCAN. r²SCAN adds the shifts from a finer k-mesh and from spin–orbit coupling. The potentials at the atoms of an r²SCAN superlattice line up the two layers, whose middles are held while the interfaces relax, and the barriers are the mean of its two interfaces'."}, "check_against_measurements": {"summary": "The barrier for holes was compared with five measured junctions (Schafranek et al., 2011; Treske et al., 2015; Baniecki et al., 2017; Kim et al., 2019; Hoffmann et al., 2026), which are too few for a verdict. Two of the five are photoemission values that their authors think 0.3 and 0.4 eV too small, and two more junctions were left out since laboratories disagree. Its mean error was 0.58 eV in a value, more than the measured values' mean size of 0.34 eV, and 0.43 eV in a change between two junctions, which beats predicting no change (0.73 eV) only through one of the five. Two barriers calculated as 1.1 eV were measured as 0.16 and 0.30 eV, and one calculated as −0.54 eV as 0.15 eV. HSE06, which hadn't been chosen beforehand, did better on the same five, with 0.37 eV in a value and 0.16 eV in a change. The barrier for electrons did worse than predicting no change, with a mean error of 1.2 eV on six junctions, whose values were derived from valence offsets and gaps, or from tunnelling fits that their authors call underestimates (Kim et al., 2017 and 2019; Cho et al., 2021). Alloys and the gaps are unchecked.", "properties": {"barrier for holes": {"bar": "missed, with too few cases, an error in a change of 0.43 eV, against a bar of 0.35 and 0.73 for predicting no change, and an error in a value of 0.58 eV, against a bar of 0.17", "least_change_taken_as_resolved": "0.75 eV"}}, "failed": {"barrier for electrons": "an error in a change of 0.83 eV, against a bar of 0.13 and 0.27 for predicting no change"}}, "warnings": "An alloy is one small ordered cell, the interfaces are undoped, and the atoms don't vibrate. Whether a layer could be grown, or would relax its strain, separate or take another structure, is untested. Each bulk layer keeps a centre of inversion, so a ferroelectric is calculated unpolarised. The superlattice's free planes can polarise. In five junctions with a titanate, barring their moves in the plane changed the r²SCAN line-up by up to 0.05 eV. Relaxed in the DFT code's r²SCAN, eleven alloys' lattice constants lay from 0.1% below to 0.8% above the interpolated ones, so an alloy's strains can be out by that much. Two B cations in equal amounts are in rock-salt order, whose gap may be far from a random alloy's. The layers share an AO plane at one interface and a BO₂ plane at the other, and the barriers are the mean of the two. Those planes leave no charge even where the cations' valences differ, so any electron gas is left out.", "definitions": "The barrier for electrons is the second layer's conduction edge less the first's, and that for holes is the first's valence edge less the second's. Of the four methods, the last is the result, and the only one that the check against measurements speaks of. The substrate only sets the lattice in the plane. Strain is positive under tension, against a lattice that in an alloy is interpolated linearly between calculated ones.", "barriers_from_the_first_layer_into_the_second_eV": {"r²SCAN": {"electrons": -0.751, "holes": 0.58}, "HSE06": {"electrons": -0.542, "holes": 0.772}, "dielectric-dependent hybrid": {"electrons": -0.68, "holes": 0.51}, "that hybrid with spin–orbit coupling": {"electrons": -0.68, "holes": 0.513}}, "calculated_alignment": "staggered (type II)", "layers": [{"material": "Ca₀.₅Pb₀.₅SnO₃", "is_an_ordered_model_of_an_alloy": true, "strains_along_the_cell_vectors_in_the_plane_percent": [-1.59, -1.59], "principal_strains_in_the_plane_percent": [-1.59, -1.59], "strain_along_the_growth_percent": 1.53, "mean_bonds_A": {"Sn–O": 2.056}, "mean_B_O_B_angles_degrees": {"in the plane": 151.4, "across the plane": 154.3}, "electronic_permittivity_r2scan": 4.68, "share_of_exact_exchange": 0.214, "orbitals_of_the_edges_r2scan": {"valence": {"O 2s": 0.007, "O 2p": 0.678, "Sn 5p": 0.011, "Pb 6s": 0.3}, "conduction": {"O 2s": 0.147, "O 2p": 0.266, "Sn 5s": 0.505, "Ca 4s": 0.024, "Pb 6s": 0.051}}, "gap_eV": {"r²SCAN": 2.385, "HSE06": 3.045, "dielectric-dependent hybrid": 3.473, "that hybrid with spin–orbit coupling": 3.452}, "structure_before_relaxing_A": {"symbols": ["O", "O", "O", "O", "O", "O", "O", "O", "O", "O", "O", "O", "Sn", "Sn", "Sn", "Sn", "Ca", "Pb", "Ca", "Pb"], "cell": [[5.586, 0.0, 0.0], [0.0, 5.586, 0.0], [0.0, 0.0, 8.104349]], "positions": [[1.25685, 1.53615, -0.202611], [4.04985, 1.25685, 0.202611], [1.53615, 4.32915, -0.202611], [4.32915, 4.04985, 0.202611], [0.279297, 0.0, 2.026087], [2.513703, 2.793, 2.026087], [1.25685, 1.53615, 4.254785], [4.04985, 1.25685, 3.849564], [1.53615, 4.32915, 4.254785], [4.32915, 4.04985, 3.849564], [-0.279297, 0.0, 6.078262], [3.072297, 2.793, 6.078262], [0.0, 0.0, 0.0], [2.793, 2.793, 0.0], [0.0, 0.0, 4.052175], [2.793, 2.793, 4.052175], [2.793, 0.0, 2.026087], [0.0, 2.793, 2.026087], [2.793, 0.0, 6.078262], [0.0, 2.793, 6.078262]]}, "structure_after_relaxing_A": {"symbols": ["O", "O", "O", "O", "O", "O", "O", "O", "O", "O", "O", "O", "Sn", "Sn", "Sn", "Sn", "Ca", "Pb", "Ca", "Pb"], "cell": [[5.586, 0.0, 0.0], [0.0, 5.586, 0.0], [0.0, 0.0, 8.150049]], "positions": [[1.171068, 1.616307, 7.82553], [3.892732, 1.108145, 0.369178], [1.693268, 4.477855, 7.780871], [4.414932, 3.969693, 0.324518], [0.497968, -0.007854, 2.037512], [2.413233, 2.996488, 2.037512], [1.171068, 1.616307, 4.399543], [3.892732, 1.108145, 3.705846], [1.693268, 4.477855, 4.444202], [4.414932, 3.969693, 3.750506], [5.088032, 0.007854, 6.112537], [3.172767, 2.589512, 6.112537], [-0.0, -0.0, -0.0], [2.793, 2.793, -0.0], [-0.0, -0.0, 4.075024], [2.793, 2.793, 4.075024], [2.839763, -0.217168, 2.037512], [-0.032057, 2.658793, 2.037512], [2.746237, 0.217168, 6.112537], [0.032057, 2.927207, 6.112537]]}}, {"material": "Ba₀.₅Sr₀.₅TiO₃", "is_an_ordered_model_of_an_alloy": true, "strains_along_the_cell_vectors_in_the_plane_percent": [0.0, 0.0], "principal_strains_in_the_plane_percent": [-0.0, -0.0], "strain_along_the_growth_percent": -0.02, "mean_bonds_A": {"Ti–O": 1.975}, "mean_B_O_B_angles_degrees": {"in the plane": 178.2, "across the plane": 180.0}, "electronic_permittivity_r2scan": 5.85, "share_of_exact_exchange": 0.171, "orbitals_of_the_edges_r2scan": {"valence": {"O 2p": 0.999}, "conduction": {"Ti 3d": 0.999}}, "gap_eV": {"r²SCAN": 2.213, "HSE06": 3.275, "dielectric-dependent hybrid": 3.302, "that hybrid with spin–orbit coupling": 3.286}, "structure_before_relaxing_A": {"symbols": ["O", "O", "O", "O", "O", "O", "O", "O", "O", "O", "O", "O", "Ti", "Ti", "Ti", "Ti", "Ba", "Sr", "Ba", "Sr"], "cell": [[5.586, 0.0, 0.0], [0.0, 5.586, 0.0], [0.0, 0.0, 7.9]], "positions": [[1.25685, 1.53615, -0.197495], [4.04985, 1.25685, 0.197495], [1.53615, 4.32915, -0.197495], [4.32915, 4.04985, 0.197495], [0.279307, 0.0, 1.975], [2.513693, 2.793, 1.975], [1.25685, 1.53615, 4.147495], [4.04985, 1.25685, 3.752505], [1.53615, 4.32915, 4.147495], [4.32915, 4.04985, 3.752505], [-0.279307, 0.0, 5.925], [3.072307, 2.793, 5.925], [0.0, 0.0, 0.0], [2.793, 2.793, 0.0], [0.0, 0.0, 3.95], [2.793, 2.793, 3.95], [2.793, 0.0, 1.975], [0.0, 2.793, 1.975], [2.793, 0.0, 5.925], [0.0, 2.793, 5.925]]}, "structure_after_relaxing_A": {"symbols": ["O", "O", "O", "O", "O", "O", "O", "O", "O", "O", "O", "O", "Ti", "Ti", "Ti", "Ti", "Ba", "Sr", "Ba", "Sr"], "cell": [[5.586, 0.0, 0.0], [0.0, 5.586, 0.0], [0.0, 0.0, 7.898296]], "positions": [[1.375028, 1.418006, 7.898141], [4.211375, 1.418339, 0.000289], [1.374625, 4.167661, 7.898007], [4.210972, 4.167994, 0.000155], [0.000126, -0.000227, 1.974574], [2.79262, 2.793185, 1.974574], [1.375028, 1.418006, 3.949303], [4.211375, 1.418339, 3.948859], [1.374625, 4.167661, 3.949437], [4.210972, 4.167994, 3.948993], [5.585874, 0.000227, 5.923722], [2.79338, 2.792815, 5.923722], [-0.0, -0.0, 0.0], [2.793, 2.793, 0.0], [-0.0, -0.0, 3.949148], [2.793, 2.793, 3.949148], [2.792958, -7.7e-05, 1.974574], [1.8e-05, 2.792976, 1.974574], [2.793042, 7.7e-05, 5.923722], [-1.8e-05, 2.793024, 5.923722]]}}], "superlattice": {"thicknesses_A": {"Ba₀.₅Sr₀.₅TiO₃": 21.7, "Ca₀.₅Pb₀.₅SnO₃": 26.5}, "atoms_held": [1, 3, 6, 8, 11, 14, 17, 20, 23, 26, 29, 31, 34, 36, 39, 42, 45, 48, 51, 53, 56, 59, 63, 66, 70, 73, 76, 79, 82, 85, 89, 92, 95, 98, 102, 105, 108, 111, 115, 118], "structure_before_relaxing_A": {"symbols": ["O", "O", "O", "O", "O", "O", "O", "O", "O", "O", "O", "O", "O", "O", "O", "O", "O", "O", "O", "O", "O", "O", "O", "O", "O", "O", "O", "O", "O", "O", "O", "O", "O", "Ti", "Ti", "Ti", "Ti", "Ti", "Ti", "Ti", "Ti", "Ti", "Ti", "Ti", "Ba", "Ba", "Ba", "Sr", "Sr", "Sr", "Ba", "Ba", "Sr", "Sr", "Sr", "O", "O", "O", "O", "O", "O", "O", "O", "O", "O", "O", "O", "O", "O", "O", "O", "O", "O", "O", "O", "O", "O", "O", "O", "O", "O", "O", "O", "O", "O", "O", "O", "O", "O", "O", "O", "O", "O", "O", "Sn", "Sn", "Sn", "Sn", "Sn", "Sn", "Sn", "Sn", "Sn", "Sn", "Sn", "Sn", "Sn", "Ca", "Ca", "Ca", "Pb", "Pb", "Pb", "Ca", "Ca", "Ca", "Ca", "Pb", "Pb", "Pb"], "cell": [[5.586, 0.0, 0.0], [0.0, 5.586, 0.0], [0.0, 0.0, 48.207973]], "positions": [[1.375028, 1.418006, 48.207818], [1.375028, 1.418006, 7.898141], [1.375028, 1.418006, 15.796437], [4.211375, 1.418339, 7.898585], [4.211375, 1.418339, 15.796881], [1.374625, 4.167661, 48.207684], [1.374625, 4.167661, 7.898007], [1.374625, 4.167661, 15.796303], [4.210972, 4.167994, 7.898451], [4.210972, 4.167994, 15.796747], [0.000126, 5.585773, 1.974574], [0.000126, 5.585773, 9.87287], [0.000126, 5.585773, 17.771166], [2.79262, 2.793185, 1.974574], [2.79262, 2.793185, 9.87287], [2.79262, 2.793185, 17.771166], [1.375028, 1.418006, 3.949303], [1.375028, 1.418006, 11.847599], [1.375028, 1.418006, 19.745895], [4.211375, 1.418339, 3.948859], [4.211375, 1.418339, 11.847155], [4.211375, 1.418339, 19.745451], [1.374625, 4.167661, 3.949437], [1.374625, 4.167661, 11.847733], [1.374625, 4.167661, 19.746029], [4.210972, 4.167994, 3.948993], [4.210972, 4.167994, 11.847289], [4.210972, 4.167994, 19.745585], [5.585874, 0.000227, 5.923722], [5.585874, 0.000227, 13.822018], [2.79338, 2.792815, 5.923722], [2.79338, 2.792815, 13.822018], [2.79338, 2.792815, 21.720314], [0.0, 0.0, -0.0], [0.0, 0.0, 7.898296], [0.0, 0.0, 15.796592], [2.793, 2.793, 7.898296], [2.793, 2.793, 15.796592], [0.0, 0.0, 3.949148], [0.0, 0.0, 11.847444], [0.0, 0.0, 19.74574], [2.793, 2.793, 3.949148], [2.793, 2.793, 11.847444], [2.793, 2.793, 19.74574], [2.792958, 5.585923, 1.974574], [2.792958, 5.585923, 9.87287], [2.792958, 5.585923, 17.771166], [1.8e-05, 2.792976, 1.974574], [1.8e-05, 2.792976, 9.87287], [1.8e-05, 2.792976, 17.771166], [2.793042, 7.7e-05, 5.923722], [2.793042, 7.7e-05, 13.822018], [5.585982, 2.793024, 5.923722], [5.585982, 2.793024, 13.822018], [5.585982, 2.793024, 21.720314], [1.171068, 1.616307, 23.433307], [1.171068, 1.616307, 31.583356], [1.171068, 1.616307, 39.733405], [3.892732, 1.108145, 24.127004], [3.892732, 1.108145, 32.277053], [3.892732, 1.108145, 40.427102], [3.892732, 1.108145, 0.369178], [1.693268, 4.477855, 23.388648], [1.693268, 4.477855, 31.538697], [1.693268, 4.477855, 39.688746], [4.414932, 3.969693, 24.082344], [4.414932, 3.969693, 32.232393], [4.414932, 3.969693, 40.382442], [4.414932, 3.969693, 0.324518], [0.497968, 5.578146, 25.795338], [0.497968, 5.578146, 33.945387], [0.497968, 5.578146, 42.095436], [2.413233, 2.996488, 25.795338], [2.413233, 2.996488, 33.945387], [2.413233, 2.996488, 42.095436], [1.171068, 1.616307, 28.157369], [1.171068, 1.616307, 36.307418], [1.171068, 1.616307, 44.457467], [3.892732, 1.108145, 27.463672], [3.892732, 1.108145, 35.613721], [3.892732, 1.108145, 43.76377], [1.693268, 4.477855, 28.202028], [1.693268, 4.477855, 36.352077], [1.693268, 4.477855, 44.502126], [4.414932, 3.969693, 27.508332], [4.414932, 3.969693, 35.658381], [4.414932, 3.969693, 43.80843], [5.088032, 0.007854, 21.720314], [5.088032, 0.007854, 29.870363], [5.088032, 0.007854, 38.020412], [5.088032, 0.007854, 46.170461], [3.172767, 2.589512, 29.870363], [3.172767, 2.589512, 38.020412], [3.172767, 2.589512, 46.170461], [0.0, 0.0, 23.757826], [0.0, 0.0, 31.907875], [0.0, 0.0, 40.057924], [2.793, 2.793, 23.757826], [2.793, 2.793, 31.907875], [2.793, 2.793, 40.057924], [2.793, 2.793, 0.0], [0.0, 0.0, 27.83285], [0.0, 0.0, 35.982899], [0.0, 0.0, 44.132948], [2.793, 2.793, 27.83285], [2.793, 2.793, 35.982899], [2.793, 2.793, 44.132948], [2.839763, 5.368832, 25.795338], [2.839763, 5.368832, 33.945387], [2.839763, 5.368832, 42.095436], [5.553943, 2.658793, 25.795338], [5.553943, 2.658793, 33.945387], [5.553943, 2.658793, 42.095436], [2.746237, 0.217168, 21.720314], [2.746237, 0.217168, 29.870363], [2.746237, 0.217168, 38.020412], [2.746237, 0.217168, 46.170461], [0.032057, 2.927207, 29.870363], [0.032057, 2.927207, 38.020412], [0.032057, 2.927207, 46.170461]]}, "structure_after_relaxing_A": {"symbols": ["O", "O", "O", "O", "O", "O", "O", "O", "O", "O", "O", "O", "O", "O", "O", "O", "O", "O", "O", "O", "O", "O", "O", "O", "O", "O", "O", "O", "O", "O", "O", "O", "O", "Ti", "Ti", "Ti", "Ti", "Ti", "Ti", "Ti", "Ti", "Ti", "Ti", "Ti", "Ba", "Ba", "Ba", "Sr", "Sr", "Sr", "Ba", "Ba", "Sr", "Sr", "Sr", "O", "O", "O", "O", "O", "O", "O", "O", "O", "O", "O", "O", "O", "O", "O", "O", "O", "O", "O", "O", "O", "O", "O", "O", "O", "O", "O", "O", "O", "O", "O", "O", "O", "O", "O", "O", "O", "O", "O", "Sn", "Sn", "Sn", "Sn", "Sn", "Sn", "Sn", "Sn", "Sn", "Sn", "Sn", "Sn", "Sn", "Ca", "Ca", "Ca", "Pb", "Pb", "Pb", "Ca", "Ca", "Ca", "Ca", "Pb", "Pb", "Pb"], "cell": [[5.586, 0.0, 0.0], [0.0, 5.586, 0.0], [0.0, 0.0, 48.207973]], "positions": [[1.268968, 1.495871, 48.03181], [1.375028, 1.418006, 7.898141], [1.333751, 1.408401, 15.784326], [4.211375, 1.418339, 7.898585], [4.17341, 1.427189, 15.841836], [1.591267, 4.43981, 47.880253], [1.374625, 4.167661, 7.898007], [1.333303, 4.166931, 15.768921], [4.210972, 4.167994, 7.898451], [4.166629, 4.158876, 15.831165], [0.090625, 5.601305, 1.976389], [0.000126, 5.585773, 9.87287], [0.069573, 5.54559, 17.786417], [2.630734, 2.821152, 1.99308], [2.79262, 2.793185, 9.87287], [2.670473, 2.800425, 17.792601], [1.354833, 1.421212, 3.998241], [1.375028, 1.418006, 11.847599], [1.394319, 1.367966, 19.904418], [4.178183, 1.45151, 3.909303], [4.211375, 1.418339, 11.847155], [4.232539, 1.383152, 19.620708], [1.327628, 4.175483, 4.003344], [1.374625, 4.167661, 11.847733], [1.491054, 4.203495, 19.955746], [4.173155, 4.185087, 3.917006], [4.210972, 4.167994, 11.847289], [4.251662, 4.118109, 19.66917], [5.557356, 0.011814, 5.934489], [5.585874, 0.000227, 13.822018], [2.802657, 2.796422, 5.922695], [2.79338, 2.792815, 13.822018], [3.080415, 2.59965, 21.688818], [-0.036855, 0.034866, -0.091489], [0.0, 0.0, 7.898296], [0.070353, 0.007208, 15.811446], [2.793, 2.793, 7.898296], [2.847891, 2.803933, 15.810171], [0.049683, -0.045174, 3.926477], [0.0, 0.0, 11.847444], [-0.013717, 0.115352, 19.786946], [2.822901, 2.759696, 3.96813], [2.793, 2.793, 11.847444], [2.838751, 2.898982, 19.783386], [2.796096, 5.577748, 1.983944], [2.792958, 5.585923, 9.87287], [2.803183, 5.607177, 17.785942], [0.005142, 2.747012, 2.056094], [1.8e-05, 2.792976, 9.87287], [0.020908, 2.827084, 17.743097], [2.800084, -0.006222, 5.931224], [2.793042, 7.7e-05, 13.822018], [5.595492, 2.776903, 5.946816], [5.585982, 2.793024, 13.822018], [5.615475, 2.917341, 21.622091], [1.12139, 1.669316, 23.466087], [1.171068, 1.616307, 31.583356], [1.174427, 1.615705, 39.734253], [3.875276, 1.059064, 24.064698], [3.892732, 1.108145, 32.277053], [3.893289, 1.108844, 40.42597], [4.12868, 1.259059, 0.089194], [1.722539, 4.484465, 23.326717], [1.693268, 4.477855, 31.538697], [1.693087, 4.477197, 39.68342], [4.493864, 3.891471, 23.920074], [4.414932, 3.969693, 32.232393], [4.415832, 3.971555, 40.377788], [4.438992, 4.060949, 0.143844], [0.485395, 5.543241, 25.775703], [0.497968, 5.578146, 33.945387], [0.495706, 5.565941, 42.087656], [2.444406, 3.014595, 25.766943], [2.413233, 2.996488, 33.945387], [2.426851, 3.004535, 42.087979], [1.173497, 1.618947, 28.12547], [1.171068, 1.616307, 36.307418], [1.156825, 1.636929, 44.41401], [3.890212, 1.105253, 27.450331], [3.892732, 1.108145, 35.613721], [3.890308, 1.0851, 43.783617], [1.696405, 4.480761, 28.185408], [1.693268, 4.477855, 36.352077], [1.724481, 4.494861, 44.489736], [4.420582, 3.969154, 27.501679], [4.414932, 3.969693, 35.658381], [4.45413, 3.938949, 43.856884], [5.226136, -0.003764, 21.696387], [5.094182, 0.013454, 29.864047], [5.088032, 0.007854, 38.020412], [5.196923, -0.011811, 46.18111], [3.169815, 2.589261, 29.863135], [3.172767, 2.589512, 38.020412], [3.139786, 2.604325, 46.131861], [0.030742, -0.005677, 23.737414], [0.0, 0.0, 31.907875], [0.000119, 0.000575, 40.053978], [2.793979, 2.779429, 23.726501], [2.793, 2.793, 31.907875], [2.796771, 2.795131, 40.052012], [2.815857, 2.836767, -0.060385], [-0.001696, 0.000877, 27.822015], [0.0, 0.0, 35.982899], [0.020629, -0.004091, 44.124665], [2.80068, 2.79659, 27.818498], [2.793, 2.793, 35.982899], [2.793476, 2.789999, 44.1136], [2.833664, 5.383442, 25.783313], [2.839763, 5.368832, 33.945387], [2.839261, 5.37647, 42.093027], [5.572473, 2.670634, 25.738463], [5.553943, 2.658793, 33.945387], [5.561911, 2.660451, 42.103185], [2.81268, 0.178689, 21.625949], [2.747187, 0.214646, 29.862876], [2.746237, 0.217168, 38.020412], [2.777904, 0.198202, 46.183774], [0.03468, 2.921286, 29.85629], [0.032057, 2.927207, 38.020412], [0.025357, 2.916214, 46.230084]]}}, "run_times": ["r²SCAN relaxation of a strained layer in the DFT code, 4 runs (20 atoms): 30 to 170 s each on 16 vCPUs (Intel Xeon).", "r²SCAN bands and permittivity of a strained layer in the DFT code, 2 runs (20 atoms): 57 to 216 s each on 16 vCPUs (AMD EPYC, Intel Xeon).", "r²SCAN, HSE06, dielectric-dependent hybrid and spin–orbit levels of a strained layer in the DFT code, 2 runs (20 atoms): 173 to 213 s each on 16 vCPUs (AMD EPYC, Intel Xeon).", "r²SCAN relaxation of the superlattice (120 atoms): 332 s on 16 vCPUs (Intel Xeon)."]}